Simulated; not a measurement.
{"material": "amorphous Sb₄₂Ge₂₃Te₃₅", "nominal_atomic_percent": {"Ge": 23.0, "Sb": 42.0, "Te": 35.0}, "how_its_cells_were_made": "A learned potential (a NEP) cooled 6 melts of about 100 atoms (starting temperature 1200 K) at 0.7 to 2.1 K/ps, under 0.3 GPa, and another, PET-MAD, annealed them. VASP, in r²SCAN+rVV10 without spin, then relaxed each glass's atoms and volume at 0 K. The melts were cooled under a load, which was chosen to bring six trial glasses near their measured densities. So fast a quench leaves more disorder than a real glass has, and the composition may really crystallise or unmix.", "cell": "Number 1 of 6. One cell's values scatter about the glass's.", "atoms_in_the_cell": {"Ge": 23, "Sb": 42, "Te": 35}, "structure": {"method": "A learned potential's quench, last relaxed in r²SCAN+rVV10 by our DFT code.", "cubic_cell_side_angstrom": 14.762, "positions_angstrom": {"Ge": [[5.26, 0.02, 5.33], [6.25, 8.49, 12.78], [12.13, 1.97, 3.85], [10.36, 2.45, 2.26], [12.38, 12.32, 13.84], [2.87, 2.92, 3.46], [9.01, 9.23, 8.51], [4.33, 7.14, 12.01], [9.46, 11.09, 6.94], [13.92, 2.22, 12.43], [5.46, 13.93, 9.18], [13.23, 12.49, 7.72], [7.8, 2.35, 10.08], [11.56, 0.21, 5.52], [9.18, 10.17, 10.77], [9.95, 4.84, 2.52], [13.74, 6.51, 2.6], [14.42, 13.86, 9.47], [7.96, 7.27, 0.62], [4.55, 4.0, 5.0], [11.75, 3.66, 5.58], [0.07, 12.8, 13.5], [5.02, 11.91, 7.73]], "Sb": [[13.34, 9.83, 7.8], [12.13, 2.79, 0.23], [11.98, 7.24, 10.88], [0.87, 2.76, 10.33], [9.08, 3.94, 5.86], [6.53, 4.12, 13.38], [11.82, 5.68, 0.71], [1.79, 0.41, 8.48], [10.77, 12.31, 10.8], [1.03, 9.03, 0.28], [14.1, 1.63, 2.01], [0.12, 1.47, 6.32], [4.94, 9.68, 9.33], [8.43, 0.67, 1.97], [8.14, 6.56, 12.77], [0.59, 7.27, 10.93], [4.43, 1.24, 12.69], [9.14, 4.53, 8.72], [10.66, 13.19, 8.06], [3.64, 7.46, 6.24], [3.57, 14.51, 1.47], [6.72, 8.24, 7.56], [5.33, 3.28, 10.86], [7.09, 12.04, 5.8], [9.22, 10.77, 2.97], [10.18, 14.25, 14.69], [6.08, 12.45, 14.12], [2.07, 4.23, 13.35], [10.29, 8.67, 12.72], [7.09, 0.24, 13.07], [12.9, 10.28, 10.6], [3.31, 8.17, 2.16], [7.83, 14.41, 10.33], [12.41, 2.26, 7.75], [9.72, 6.52, 4.64], [6.39, 2.19, 4.06], [2.62, 5.14, 10.64], [6.66, 10.76, 11.39], [9.4, 13.86, 4.25], [0.72, 9.67, 4.81], [13.77, 4.49, 9.03], [3.59, 4.78, 7.43]], "Te": [[7.97, 0.38, 6.38], [12.63, 0.44, 10.89], [13.81, 13.49, 5.34], [14.74, 6.05, 13.8], [0.88, 4.4, 6.7], [7.41, 5.04, 1.87], [11.52, 4.4, 11.36], [3.15, 10.56, 3.7], [9.27, 2.64, 12.29], [0.6, 11.87, 10.98], [4.25, 5.81, 14.36], [1.86, 11.8, 0.37], [10.11, 8.36, 1.64], [2.56, 12.48, 7.02], [1.2, 8.84, 8.42], [8.79, 11.76, 14.37], [6.67, 5.89, 9.17], [4.93, 1.35, 7.72], [0.84, 4.05, 2.21], [12.16, 13.12, 1.65], [5.45, 6.36, 4.28], [3.64, 13.83, 11.08], [12.54, 6.23, 5.11], [11.09, 10.2, 5.08], [1.57, 6.92, 4.25], [5.78, 12.99, 2.22], [6.96, 9.62, 4.2], [4.77, 2.41, 1.6], [2.46, 0.35, 4.06], [0.86, 0.52, 13.72], [12.83, 9.68, 13.86], [6.14, 9.18, 0.61], [10.73, 7.24, 8.31], [13.69, 9.38, 2.63], [2.47, 9.03, 12.35]]}}, "density": {"method": "The volume that VASP's r²SCAN+rVV10 gave after the learned potential's quench.", "known_error": "It was about 4% under the measured density in 32 chalcogenide glasses and films.", "g_per_cm3": 5.81}, "thermal_conductivity": {"method": "Calculated by the harmonic theory of Allen and Feldman, in r²SCAN+rVV10 without spin, by our plane-wave PAW DFT code. That relaxed the cell's atoms again at its volume, to 0.003 eV/Å, and found its force constants by perturbation theory, at 300 eV and Γ. They were interpolated to 4×4×4 wavevectors. The long-ranged forces of the Born charges are left out in this cell, where the filled and empty levels at that k-point, which may be a defect's, lie within 0.5 eV, and the levels there are smeared by 0.05 eV. A mode's diffusivity sums its couplings to the others by the heat flux, and we gave that sum's delta function a Gaussian's standard deviation of 0.3 meV, which is four spacings of the lower half of the modes. The modes have Bose–Einstein statistics, and the structure is frozen at every temperature. Anharmonicity, the long free paths of sound waves, any electrons' heat and a film's interfaces are left out.", "known_error": "It usually reads low, and it failed its check on changes. For about 35 chalcogenide glasses and films at room temperature, it gave a median of about 0.75 of the measured value, and 0.6 to 1.15 for eight in ten. Most bulk selenides read about 0.7, as did Ge₂Sb₂Te₅, the best-measured film, while one laboratory's films and two Te-rich glasses mostly read high. It followed the changes among bulk Ge–Ga–Se glasses, but among like tellurides it did worse than assuming none. Other temperatures are unchecked, and many such glasses soften or crystallise below 600 K.", "at_300_k_w_per_m_k": 0.151, "along_x_y_and_z_at_300_k_w_per_m_k": [0.152, 0.155, 0.146], "by_temperature_w_per_m_k": {"100 K": 0.142, "150 K": 0.147, "200 K": 0.149, "250 K": 0.15, "300 K": 0.151, "400 K": 0.151, "500 K": 0.151, "600 K": 0.152}}, "notes_on_the_results": {"remarks": ["1 of the 6 melts showed Bragg peaks at first, and ended amorphous only when cooled again, faster."]}, "run_times": ["r²SCAN+rVV10 relaxation, perturbation theory and Allen–Feldman sums in our DFT code (100 atoms): 2,754 s on 16 vCPUs (AMD EPYC)."]}